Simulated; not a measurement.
{"step": "CH2CHCHCH2O* → CH2CHCHCH2* + O*", "face": "Ir(211)", "about": "Part of a network of reactions for the thermal atomic layer deposition of Ir on itself. The slab was cut from the crystal at rev-vdW-DF2's lattice (a = 3.859 Å), and is 8.5 Å thick, with its lowest 50% of atoms held. It has (111) terraces three atoms wide, between (100) steps. In rev-vdW-DF2's tests of this slab with Cl, CO and an adatom, a finer k-mesh than the energies' moved an energy of adsorption by up to 0.008 eV (0.4%), a wider cell (where the site was the same) by 0.009 eV (0.5%), and more held layers by 0.02 eV (1.2%), where the percentages are of those energies' mean size.", "method": "Plane-wave PAW DFT in our DFT code. rev-vdW-DF2 made the structures and vibrations, from starts that learned potentials proposed, and r²SCAN+rVV10, optB88-vdW and RPBE are single points on those structures. optB88-vdW is close kin to rev-vdW-DF2, so their agreement shows little, and RPBE has no dispersion, so it binds large fragments too weakly. A star marks what is adsorbed. Each fragment is alone in its cell on a clean face, where a film that grows is crowded and rough. Energies are electronic, with no zero-point energy unless they say so. The slab is Ir72, with its lowest 36 atoms held, in a cell of 1.09 nm² by 25 Å, with a dipole correction. Its k-mesh is 2×2 shifted for structures and 3×3 shifted for energies, which are extrapolated from a Gaussian smearing of 0.2 eV. Each energy had a search for lower electronic states. rev-vdW-DF2's also tested for a magnet, and the other methods have spin only where it found one. Wavenumbers are with the slab held still, so by the reduced mass the stretch of a bond to one of its atoms is too low, by up to about half where that atom is much the lighter. Reactants and products are each at their lowest found, and apart, from runs that aren't among those timed here. Atoms count as bonded within 1.22 times the sum of their covalent radii plus 0.1 Å, and hollows of different stacking aren't told apart.", "search": "The learned potential PET-MAD began 18 scans and 40 guesses with the bonds half made, and refined the lowest, which it also tried at 24 other places. Another learned potential climbed from 32 copies of the lowest tops. DFT tried 4 of the lowest paths, and a lower one may exist. Moves between sites and conformers are taken to be faster than the step. One calculator jumped between all these structures, which is the likely cause of any warning on its trajectory's energy.", "known_errors": ["Against 15 barriers of small molecules on Ru, Rh, Ir and NiAl, derived from measurements (three are those of functionals that match molecular beams, one of them RPBE), the mean absolute error was 0.41 eV (46% of the mean size) in rev-vdW-DF2, 0.50 (55%) in r²SCAN+rVV10, 0.35 (39%) in optB88-vdW and 0.16 (18%) in RPBE. On average rev-vdW-DF2 put the 7 from the gas 0.56 eV (77%) too low, the 5 splittings on the surface 0.29 eV (31%) too low and the 3 recombinations 0.28 eV (22%) too high. In rev-vdW-DF2, 29 differences between them of over 0.2 eV (0.87 on average) were 58% off, and 86% had the right sign. So rev-vdW-DF2 missed our pass mark (0.2 eV and 25%, with differences under 50% off and 85% right in sign). RPBE met it. Trends between faces are barely tested. No measured case had a halogen, a precursor or a large ligand, or was on Mo or a silicide.", "A random 162 steps were searched again on PET-MAD alone, about three times as hard and from another seed. In rev-vdW-DF2 its top was over 0.1 eV lower (about 14% of a typical barrier) in 24, and that much higher in 11. Only 10 of the lower ones were converged saddles that lead to the products, and those were at most 0.5 eV lower.", "As a test of the program alone, VASP made r²SCAN+rVV10 single points on the same structures for 1099 steps of smaller fragments without spin. Its barriers differed from our DFT code's by a mean 0.004 eV (0.6% of their mean size), and by at most 0.03."], "outcome": "The top is a saddle that was converged on DFT's forces, with a negative curvature along its mode. DFT relaxations from its two sides gave the structures before and after it. Those could stop at 0.05 eV/Å, so either may be a shelf and no true minimum.", "top_above_the_reactants_eV": {"rev-vdW-DF2": 1.17, "r²SCAN+rVV10": 1.27, "optB88-vdW": 1.14, "RPBE": 1.1, "range": "0.17 eV, 15% of their mean size (0.13 eV without RPBE)"}, "reaction_energy_eV": {"rev-vdW-DF2": -0.8, "r²SCAN+rVV10": -0.86, "optB88-vdW": -0.79, "RPBE": -0.79, "range": "0.07 eV, 9% of their mean size (0.07 eV without RPBE)", "signs": "agree"}, "rates": {"about": "By transition-state theory, at kT/h over the highest in free energy of the top and the two sides, with no tunnelling, diffusion or count of equivalent paths. Where two fragments meet, a constant is per site, and is to be multiplied by both coverages. The adsorbate's atoms vibrate harmonically on a rigid slab, with imaginary modes and those under 50 cm⁻¹ raised to that, which understates the entropy of what is loosely bound.", "°C": [200, 300, 400], "forward": {"rev-vdW-DF2_zero_point_change_to_the_top_eV": -0.08, "rev-vdW-DF2_prefactor_over_the_top_at_300_°C_per_s": "2.7e+13", "log10_rate_constant_per_s": {"rev-vdW-DF2": [1.7, 3.9, 5.4], "r²SCAN+rVV10": [0.6, 3.0, 4.6], "optB88-vdW": [2.0, 4.1, 5.6], "RPBE": [2.5, 4.5, 5.9], "range": [1.9, 1.5, 1.3], "range_without_RPBE": [1.4, 1.1, 1.0]}}, "backward": {"rev-vdW-DF2_zero_point_change_to_the_top_eV": 0.0, "rev-vdW-DF2_prefactor_over_the_top_at_300_°C_per_s": "2.0e+13", "log10_rate_constant_per_s": {"rev-vdW-DF2": [-7.7, -4.0, -1.4], "r²SCAN+rVV10": [-9.4, -5.4, -2.6], "optB88-vdW": [-7.3, -3.6, -1.1], "RPBE": [-6.8, -3.2, -0.7], "range": [2.6, 2.2, 1.9], "range_without_RPBE": [2.1, 1.8, 1.5]}}}, "in_rev-vdW-DF2": {"apart": {"CH2CHCHCH2O*": "C to 1 Ir (×3); O to 1 Ir", "CH2CHCHCH2*": "C to 1 Ir (×4)", "O*": "O to 2 Ir"}, "along_the_path": {"before": {"eV_against_the_top_on_the_structures_mesh": -1.13, "parting_C8–O11_Å": 1.43, "bonded": "C to 1 Ir (×3); O to 1 Ir"}, "top": {"eV_against_the_top_on_the_structures_mesh": 0.0, "parting_C8–O11_Å": 2.2, "bonded": "C to 1 Ir (×2); C to 2 Ir; O to 1 Ir"}, "after": {"eV_against_the_top_on_the_structures_mesh": -1.84, "parting_C8–O11_Å": 4.35, "bonded": "C to 2 Ir; C to 1 Ir (×3); O to 2 Ir"}}, "at_the_top": {"bonds_to_the_slab_Å": {"C1–Ir(s)": [2.1], "C4–Ir(s)": [2.41, 2.44], "C6–Ir(s)": [2.23], "O11–Ir(s)": [1.78]}, "own_bonds_Å": {"C1–C4": 1.45, "C4–C6": 1.46, "C6–C8": 1.4}, "bader_charge_e": -0.55, "bader_charges_e": {"C1": -0.11, "C4": -0.1, "C6": -0.08, "C8": 0.05, "O11": -0.68}, "work_function_eV": {"clean": 5.53, "with_it": 4.71}, "d_band_centre_of_the_bonded_atoms_when_clean_eV": -1.9, "largest_move_of_a_slab_atom_Å": 0.11, "wavenumbers_cm-1": "249i 67 97 105 134 231 283 292 420 460 519 641 717 723 869 883 932 948 961 992 1130 1162 1207 1281 1395 1416 1455 2991 3024 3052 3070 3073 3175", "structure_Å": "C1 0.00 0.00 1.99; H2 0.62 0.90 1.97; H3 -0.89 0.09 2.62; C4 0.69 -1.28 2.04; H5 0.17 -2.11 2.51; C6 2.16 -1.34 2.02; H7 2.68 -0.41 1.78; C8 2.84 -2.28 2.81; H9 3.83 -2.05 3.19; H10 2.30 -3.10 3.28; O11 4.09 -3.81 1.83; Ir(s) -0.53 -0.58 0.05; Ir(s) 1.64 -2.29 0.07; Ir(s) 3.72 -4.05 0.11"}}, "run_times": ["a search for a fragment's poses with the learned potential PET-MAD (83 atoms): 859 s on 16 vCPUs (Intel Xeon).", "a search for a step's saddles with the learned potential PET-MAD (83 atoms): 1,461 s on 16 vCPUs (Intel Xeon).", "rev-vdW-DF2 search for a saddle and its ends in our DFT code, with the learned potential PET-MAD choosing the steps, 2 runs (83 atoms): 1,820 to 2,760 s each on 16 vCPUs (Intel Xeon).", "rev-vdW-DF2 relaxation of a slab in our DFT code (72 atoms): 37 s on 16 vCPUs (AMD EPYC).", "rev-vdW-DF2 single point on a slab in our DFT code, with a search for lower electronic states, 3 runs (72 to 83 atoms): 23 to 1,235 s each on 16 vCPUs (AMD EPYC, Intel Xeon).", "r²SCAN+rVV10 single point on a slab in our DFT code, with a search for lower electronic states, 2 runs (72 to 83 atoms): 120 to 175 s each on 16 vCPUs (AMD EPYC).", "optB88-vdW single point on a slab in our DFT code, with a search for lower electronic states, 2 runs (72 to 83 atoms): 48 to 171 s each on 16 vCPUs (AMD EPYC, Intel Xeon).", "RPBE single point on a slab in our DFT code, with a search for lower electronic states, 2 runs (72 to 83 atoms): 37 to 64 s each on 16 vCPUs (AMD EPYC).", "searches for saddles and their ends with a learned potential, and not DFT (83 atoms): 24 s on one shared H100.", "rev-vdW-DF2 force constants of an adsorbate by finite differences in our DFT code, 2 runs (83 atoms): 806 to 2,108 s each on 16 vCPUs (AMD EPYC, Intel Xeon)."]}